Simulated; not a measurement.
{"formula": "Sr3PbCl8", "space_group": "I4/mmm", "property": "relaxed structure and formation energy", "method": {"name": "r²SCAN+rVV10", "program": "dft"}, "notes": ["A learned potential took the relaxation's first steps, and DFT finished it. No distortion of lower symmetry was looked for, except any that an order of spins or orbitals brings, so the crystal may be unstable against one.", "The values with spin–orbit coupling rest on a further run, with no atom moved. All the others leave it out. In our tests on four compounds of Pb, formation energies lay 0.12 eV per atom below measured enthalpies on average without the coupling, and 0.03 below with it.", "The hull is built from a list of measured and predicted phases of these elements, in the same method. Most of those were relaxed by a learned potential and then loosely by DFT, which in a few left the potential's cell as it was.", "Without spin–orbit coupling, which lowers free atoms of Tl, Pb, Bi and Po, the cohesive energy is too high.", "A label such as Sr1 counts that element's sites, in the structure's order.", "The formation energy is relative to fcc Sr (ferromagnetic in r²SCAN+rVV10, unlike the real metal; the moments lower that metal by about 8 meV per Sr atom), fcc Pb and Cl₂ molecules.", "Our list of phases has no other structure of this formula, so none was compared.", "Without spin–orbit coupling, the gap in r²SCAN+rVV10 of a halide of Tl or Pb is typically about 10% too narrow.", "With spin–orbit coupling a gap in r²SCAN+rVV10 is usually too narrow, so it needn't be nearer the real one than the gap without."], "values": {"formation_energy_eV_per_atom": -2.551, "energy_above_hull_meV_per_atom": 14, "cohesive_energy_eV_per_atom": 4.17, "band_gap_eV": 4.76, "gap_is_direct": false, "least_direct_gap_eV": 5.01, "density_g_per_cm3": 3.73, "volume_Å3_per_atom": 27.99, "magnetic_order": "none", "formation_energy_with_spin_orbit_eV_per_atom": -2.523, "band_gap_with_spin_orbit_eV": 3.91, "least_direct_gap_with_spin_orbit_eV": 4.17, "dimensions_of_bonding": 3, "is_polar": false, "nearest_neighbours_Å": {"Pb–Cl": 3.01, "Sr–Cl": 3.01}, "neighbours": {"Sr1": "8 Cl at 3.01 Å [SrCl₈ cube]", "Sr2": "8 Cl at 3.01 Å [SrCl₈ cube]", "Pb": "8 Cl at 3.01 Å [PbCl₈ cube]", "Cl": "3 Sr at 3.01 Å and 1 Pb at 3.01 Å"}, "lowest_mixture_of_other_formulas": [{"formula": "SrCl2", "space_group": "Pnma", "share_of_atoms": 0.75, "formation_energy_eV_per_atom": -2.932, "structure_is_by_analogy": true}, {"formula": "PbCl2", "space_group": "Pnma", "share_of_atoms": 0.25, "formation_energy_eV_per_atom": -1.464, "structure_is_from": "the Materials Project"}], "energy_above_that_mixture_meV_per_atom": 14}, "structure": {"cell": {"a": 6.952, "c": 13.903}, "sites": [["Sr", "2a", 0, 0, 0], ["Sr", "4d", 0, 0.5, 0.25], ["Pb", "2b", 0, 0, 0.5], ["Cl", "16m", 0.2498, 0.2498, 0.1251]], "relaxed_in": "r²SCAN+rVV10", "before_relaxation": {"source": "a calculated one, made by putting other elements into a structure from the Materials Project or the Crystallography Open Database and relaxing it with the learned potential PET-OMat", "space_group": "I4/mmm", "cell": {"a": 7.05, "c": 14.096}, "sites": [["Sr", "2a", 0, 0, 0], ["Sr", "4d", 0, 0.5, 0.25], ["Pb", "2b", 0, 0, 0.5], ["Cl", "16m", 0.2497, 0.2497, 0.1251]]}}, "notes_on_the_results": {"notes": ["Through its 8 Cl, each Sr shares edges with 8 Sr and 4 Pb. Through its 8 Cl, Pb shares edges with 12 Sr.", "The SrCl₂ in the mixture lies 9 meV per atom below a measured form, which is in space group Fm-3m (COD 1541509).", "No moments survive from a start with parallel spins.", "The band gap is indirect, from the zone-boundary point k = (0.5, 0.5, 0.5) to a point near k = (0, 0, 0.67). The least direct gap lies at the zone-boundary point k = (0, 0, 1). Here k is in the reciprocal axes of the conventional cell."], "on_the_method": {"known_error": "On compounds with a large volume per atom in our tests, it missed measured formation enthalpies by 0.06 eV per atom and volumes by 1.7% on average. Its competing phases and elements may have used any of our builds. Put on one zero, their energies agreed within 0.13 meV per atom in nine of ten, but about one magnetic run in fifty ended in another state."}}, "run_times": {"relaxation_and_ground_state": ["The learned potential PET-MAD, first guess at the structure, which DFT may not use (12 atoms): 9 s on 4 vCPUs (Intel Xeon).", "r²SCAN+rVV10 single point, 2 runs (12 atoms): 7 s (16 k-points) and 15 s (32 k-points, spin-polarised) on 4 vCPUs.", "r²SCAN+rVV10 relaxation (12 atoms, 32 k-points, 5 steps): 29 s on 4 vCPUs (Intel Xeon).", "r²SCAN+rVV10 relaxation (12 atoms, 147 k-points, 2 steps): 7 s on 16 vCPUs (AMD EPYC).", "r²SCAN+rVV10 single point with band energies, 2 runs (12 atoms, 32 k-points): 6 s (bands at 40 k-points) and 8 s (bands at 42 k-points) on 16 vCPUs (AMD EPYC).", "r²SCAN+rVV10 single point with band energies, 2 runs (12 atoms, 32 k-points): 8 s (bands at 4 k-points) and 13 s (bands at 5 k-points) on 4 vCPUs (Intel Xeon).", "r²SCAN+rVV10+SOC single point with band energies, 2 runs (12 atoms, 16 k-points): 7 s (bands at 9 k-points) and 10 s (with a search for the band edges over many further k-points) on 16 vCPUs (AMD EPYC).", "Together these used 16 vCPU-minutes."]}}